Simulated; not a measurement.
{"material": "amorphous SiO₂/largely crystalline HfO₂ with an oxide layer of 50% Ce and 50% Mg", "family": "dipole layers between amorphous silica and largely crystalline hafnia", "design": {"dopant": "Ce", "codopant": "Mg", "share": 50}, "added_cations_1e14_per_cm2": {"Ce": 3.63, "Mg": 3.63}, "method": "Learned potentials made this structure. NEP89 quenched the two films, and PET-MAD relaxed them, and then, with every mass set to 25 u, melted the middle of the stack at 5000 K, held it at 3200 K for 4.5 ps, cooled it to 1400 K in 9 ps and then to 100 K, and relaxed it. r²SCAN at 500 eV (PAW, Γ point, dipole correction) then relaxed it for up to 12 steps, towards 0.12 eV/Å. Atoms tagged 0 stayed where the potentials put them, and those tagged 2 moved as one body. The undoped stacks' and crystalline oxides' values were calculated beforehand in the DFT code, with the same PAW files. A threshold shift is the vacuum step of a blank, which is the same stack with a layer of HfO₂, less this stack's.", "check_against_measurements": "This method missed its check: for six elements, differences between mean shifts were 0.32 V off, where 0.25 was allowed and predicting no change gives 0.44. That supports a large change's direction, and not its size. The other quantities are unchecked. No measured shift was compared for Ce.", "limits": "There is no silicon channel, gate metal or fixed charge, and the layer was put at the interface by hand. The potentials have no explicit long-range electrostatics. PET-MAD's energies favour large dipoles more than r²SCAN's do, so it probably exaggerates differences between layers. The slab's free faces can set its gap. The melt's height is fixed by an assumed volume for each oxide, which the added thickness mostly repeats.", "note": "This is one small glass. Its step scatters from glass to glass by 0.6 to 1.2 V, depending on the layer, so only the mean of many is a prediction. A state's shares are as the DFT code divides it among the atoms, and another division would give other shares.", "zero_of_the_shifts": "The blank only adds HfO₂ to HfO₂, which should shift nothing, yet its vacuum step lies 0.26 ± 0.05 V from that of the stack with no layer, for an unknown cause. So the zero of these shifts is unsure by about that much, and those from the blank were mostly more negative than the measured ones.", "threshold_shift_of_all_cells_V": {"mean": -0.422, "standard_error": 0.064, "cells": 125, "mean_from_the_stack_with_no_layer": -0.147}, "r2SCAN": {"vacuum_step_hafnia_less_silica_eV": -0.282, "slab_gap_eV": 0.53, "highest_filled_state_shares": {"O": 0.95, "Si": 0.0, "Hf": 0.05, "Ce": 0.0, "Mg": 0.0}, "lowest_empty_state_shares": {"O": 0.04, "Si": 0.0, "Hf": 0.0, "Ce": 0.96, "Mg": 0.0}, "threshold_shift_V": -1.548, "largest_force_left_eV_per_angstrom": 0.632, "dopants": {"Ce": {"effective_coordination_number": 3.72, "oxygen_bond_angstrom": 2.17, "share_of_its_oxygens_on_Si": 0.65, "share_of_its_oxygens_on_Hf": 0.24}, "Mg": {"effective_coordination_number": 4.45, "oxygen_bond_angstrom": 2.008, "share_of_its_oxygens_on_Si": 0.33, "share_of_its_oxygens_on_Hf": 0.56}}, "Si_O_Si_bridges": 42, "oxygens_on_one_Si": 12, "O_O_bonds": 0}, "structure_from_the_learned_potentials": {"cell_angstrom": [10.5, 10.5, 29.0], "elements": "O O Si O O Si O O O O Si Si O Si O O Si Si Si O Si O O O Si Si O O O O Si Si O O O O Si O O O O O Si O Si Si O Si O O O O Si O O O O O O O O Si O Si Si Si O O Si O O O O O Hf O O O O O O Hf Hf Hf Hf O Hf Hf O O O O O O O Hf O Hf O O O O O O Hf O Hf Hf O O Hf O Hf O O O O O Hf Hf Hf O O Hf O O O Hf O O O Hf Hf O O Hf O O O O Hf Hf O O O Ce Mg O Ce O O Ce Mg Ce O Mg O O O O O Mg O O", "tags": "10011100110111100111001010010100011010000001010000110001011001111111010121122121211112211111222221211221122211222122111111112222111221221211222211111111111111111111", "positions_angstrom": [[8.597, 3.893, 12.29], [4.109, 6.675, 7.59], [1.584, 4.051, 8.113], [9.085, 9.203, 12.173], [5.645, 2.265, 12.674], [8.298, 2.883, 11.05], [2.352, 7.379, 5.837], [8.678, 5.124, 7.73], [4.865, 2.152, 9.893], [9.155, 3.342, 9.808], [1.629, 8.667, 6.557], [7.975, 5.452, 12.514], [9.082, 6.458, 11.923], [1.208, 8.779, 9.744], [6.6, 10.07, 12.438], [1.655, 8.47, 8.184], [7.398, 9.168, 8.646], [3.449, 7.467, 11.484], [7.975, 10.225, 11.583], [3.002, 3.851, 14.52], [3.836, 0.393, 6.415], [2.869, 3.189, 7.645], [2.622, 6.359, 12.339], [0.127, 3.354, 7.949], [1.494, 4.195, 14.981], [7.943, 5.652, 6.366], [7.91, 9.407, 5.546], [0.063, 7.821, 10.391], [6.96, 10.434, 7.726], [2.525, 8.491, 10.637], [5.672, 6.67, 8.01], [6.789, 10.482, 6.105], [5.194, 10.15, 5.865], [2.628, 1.266, 10.505], [4.494, 8.334, 12.361], [5.534, 3.272, 6.771], [9.95, 7.797, 11.903], [0.074, 8.82, 6.069], [6.182, 8.06, 8.706], [6.534, 6.389, 6.678], [7.602, 4.289, 5.494], [2.514, 9.981, 6.163], [3.943, 3.288, 6.416], [4.679, 10.242, 10.643], [9.007, 8.393, 6.272], [4.946, 9.881, 12.233], [3.984, 0.674, 8.02], [2.973, 6.073, 6.584], [8.116, 2.613, 7.397], [3.692, 1.853, 5.661], [0.602, 2.38, 11.522], [1.794, 4.376, 9.718], [9.042, 3.619, 8.245], [3.614, 4.779, 5.762], [7.008, 1.477, 5.461], [4.382, 6.682, 10.432], [8.846, 6.849, 5.719], [3.168, 8.208, 14.789], [7.675, 5.603, 14.045], [8.65, 8.45, 7.87], [5.913, 5.393, 8.978], [3.979, 0.857, 9.667], [0.674, 10.299, 10.078], [1.205, 0.866, 11.247], [5.442, 2.844, 11.226], [5.47, 5.512, 10.547], [6.683, 5.757, 11.567], [4.588, 4.269, 11.218], [7.038, 2.917, 6.231], [7.75, 9.743, 10.077], [1.665, 5.462, 7.335], [4.343, 0.144, 13.522], [0.495, 6.013, 23.533], [1.433, 2.564, 19.581], [2.498, 4.365, 19.367], [8.135, 7.754, 21.524], [5.415, 0.759, 21.719], [3.969, 0.696, 17.809], [8.179, 2.502, 23.478], [4.095, 9.59, 19.911], [0.49, 2.513, 23.538], [8.201, 0.536, 19.352], [2.9, 7.907, 19.26], [0.558, 6.333, 17.403], [5.316, 5.904, 18.202], [0.488, 9.516, 23.539], [6.887, 4.254, 23.106], [8.449, 7.791, 19.369], [9.454, 9.525, 19.972], [1.658, 6.258, 19.284], [3.822, 4.318, 17.725], [9.374, 5.923, 19.887], [8.135, 4.251, 21.52], [8.179, 9.499, 23.484], [5.414, 4.259, 21.716], [1.637, 7.764, 23.11], [0.164, 0.761, 21.722], [2.654, 0.811, 19.375], [2.885, 7.77, 21.523], [3.975, 2.522, 19.826], [9.775, 7.966, 17.875], [8.135, 0.75, 21.526], [5.414, 7.762, 21.718], [8.926, 0.505, 14.23], [7.909, 4.774, 15.881], [0.162, 7.763, 21.723], [4.299, 2.509, 22.005], [6.886, 7.754, 23.109], [1.425, 1.008, 17.664], [9.177, 2.506, 19.79], [1.635, 0.764, 23.113], [8.184, 5.998, 23.479], [9.55, 2.508, 22.007], [5.988, 5.333, 16.34], [5.738, 2.507, 23.533], [2.93, 9.515, 23.483], [6.207, 3.994, 18.939], [8.456, 1.321, 11.557], [8.117, 4.368, 19.362], [0.445, 9.666, 17.594], [5.122, 2.456, 18.104], [0.608, 3.007, 15.715], [7.168, 6.306, 18.77], [0.07, 2.527, 17.978], [2.886, 4.262, 21.52], [2.936, 6.014, 23.474], [2.933, 2.517, 23.482], [9.552, 6.008, 22.007], [1.072, 0.276, 12.735], [9.406, 5.912, 16.325], [4.096, 5.945, 19.877], [9.548, 9.51, 22.01], [6.884, 0.754, 23.11], [5.417, 2.574, 16.059], [5.742, 6.007, 23.53], [4.302, 6.01, 22.001], [8.099, 2.97, 14.898], [0.164, 4.258, 21.722], [8.717, 3.701, 17.576], [1.596, 9.553, 19.339], [1.64, 4.261, 23.108], [4.298, 9.511, 22.008], [5.737, 9.507, 23.536], [2.885, 0.768, 21.526], [7.16, 9.239, 18.915], [3.268, 9.919, 15.549], [10.458, 9.678, 13.92], [0.397, 7.888, 13.192], [9.847, 2.258, 13.876], [1.833, 7.996, 17.385], [6.843, 3.257, 10.55], [6.345, 1.172, 14.657], [4.443, 4.231, 15.724], [2.084, 4.102, 11.739], [5.623, 10.258, 15.904], [1.842, 6.97, 14.093], [0.903, 9.814, 15.634], [9.412, 0.672, 17.762], [1.529, 5.713, 15.616], [0.924, 4.373, 17.961], [4.531, 7.772, 17.978], [5.387, 9.74, 18.299], [0.704, 4.301, 13.508], [6.484, 1.199, 18.668]]}, "structure_after_r2SCAN": {"cell_angstrom": [10.5, 10.5, 29.0], "elements": "O O Si O O Si O O O O Si Si O Si O O Si Si Si O Si O O O Si Si O O O O Si Si O O O O Si O O O O O Si O Si Si O Si O O O O Si O O O O O O O O Si O Si Si Si O O Si O O O O O Hf O O O O O O Hf Hf Hf Hf O Hf Hf O O O O O O O Hf O Hf O O O O O O Hf O Hf Hf O O Hf O Hf O O O O O Hf Hf Hf O O Hf O O O Hf O O O Hf Hf O O Hf O O O O Hf Hf O O O Ce Mg O Ce O O Ce Mg Ce O Mg O O O O O Mg O O", "tags": "10011100110111100111001010010100011010000001010000110001011001111111010121122121211112211111222221211221122211222122111111112222111221221211222211111111111111111111", "positions_angstrom": [[8.354, 3.7, 12.159], [4.109, 6.675, 7.59], [1.584, 4.051, 8.113], [8.971, 8.923, 12.123], [5.646, 2.257, 12.676], [8.132, 2.673, 10.928], [2.352, 7.379, 5.837], [8.678, 5.124, 7.73], [4.169, 2.321, 10.185], [9.043, 3.304, 9.795], [1.629, 8.667, 6.557], [8.012, 5.324, 12.346], [9.264, 6.153, 11.788], [1.106, 8.716, 9.708], [6.592, 9.991, 12.444], [1.655, 8.47, 8.184], [7.398, 9.168, 8.646], [3.408, 7.453, 11.394], [7.976, 10.089, 11.6], [2.929, 3.802, 14.141], [3.836, 0.393, 6.415], [2.869, 3.189, 7.645], [2.628, 6.296, 12.233], [0.127, 3.354, 7.949], [1.447, 4.142, 14.748], [7.943, 5.652, 6.366], [7.91, 9.407, 5.546], [0.046, 7.632, 10.285], [6.96, 10.434, 7.726], [2.426, 8.474, 10.627], [5.672, 6.67, 8.01], [6.789, 10.482, 6.105], [5.194, 10.15, 5.865], [2.435, 0.617, 10.316], [4.49, 8.322, 12.214], [5.534, 3.272, 6.771], [9.947, 7.599, 11.8], [0.074, 8.82, 6.069], [6.182, 8.06, 8.706], [6.534, 6.389, 6.678], [7.602, 4.289, 5.494], [2.514, 9.981, 6.163], [3.943, 3.288, 6.416], [4.853, 10.347, 10.576], [9.007, 8.393, 6.272], [4.946, 9.864, 12.163], [3.984, 0.674, 8.02], [2.973, 6.073, 6.584], [8.116, 2.613, 7.397], [3.692, 1.853, 5.661], [0.734, 2.316, 11.308], [1.818, 4.408, 9.698], [9.042, 3.619, 8.245], [3.614, 4.779, 5.762], [7.008, 1.477, 5.461], [4.349, 6.675, 10.346], [8.846, 6.849, 5.719], [3.208, 8.14, 14.579], [7.686, 5.561, 13.852], [8.65, 8.45, 7.87], [5.913, 5.393, 8.978], [3.88, 0.788, 9.66], [0.312, 10.125, 10.064], [1.027, 0.708, 11.12], [5.324, 2.805, 11.24], [5.483, 5.564, 10.527], [6.804, 5.809, 11.38], [4.734, 4.35, 11.333], [7.038, 2.917, 6.231], [7.723, 9.71, 10.078], [1.665, 5.462, 7.335], [4.272, 0.122, 13.407], [0.588, 6.033, 23.165], [1.507, 2.563, 19.278], [2.557, 4.369, 19.037], [8.229, 7.774, 21.156], [5.508, 0.779, 21.351], [3.997, 0.724, 17.479], [8.273, 2.522, 23.11], [4.186, 9.6, 19.538], [0.583, 2.533, 23.17], [8.218, 0.567, 19.016], [2.989, 7.902, 18.938], [0.565, 6.324, 17.164], [5.352, 5.918, 17.806], [0.581, 9.536, 23.171], [6.981, 4.274, 22.738], [8.45, 7.802, 19.025], [9.554, 9.548, 19.539], [1.716, 6.264, 18.982], [3.837, 4.314, 17.359], [9.431, 5.948, 19.493], [8.229, 4.272, 21.152], [8.273, 9.519, 23.116], [5.508, 4.279, 21.348], [1.731, 7.784, 22.742], [0.258, 0.781, 21.354], [2.719, 0.812, 19.061], [2.979, 7.79, 21.155], [4.044, 2.538, 19.483], [9.755, 7.935, 17.516], [8.229, 0.771, 21.158], [5.508, 7.782, 21.35], [8.774, 0.355, 14.07], [7.934, 4.742, 15.66], [0.256, 7.784, 21.355], [4.393, 2.529, 21.637], [6.979, 7.774, 22.741], [1.449, 0.956, 17.399], [9.237, 2.518, 19.459], [1.729, 0.784, 22.745], [8.278, 6.018, 23.111], [9.644, 2.528, 21.639], [5.971, 5.298, 15.965], [5.832, 2.527, 23.165], [3.024, 9.535, 23.115], [6.248, 4.031, 18.572], [8.504, 1.178, 11.516], [8.153, 4.388, 19.036], [0.406, 9.651, 17.473], [5.153, 2.483, 17.775], [0.646, 2.926, 15.491], [7.233, 6.314, 18.315], [0.119, 2.515, 17.717], [2.98, 4.282, 21.152], [3.029, 6.034, 23.106], [3.026, 2.537, 23.114], [9.646, 6.028, 21.639], [0.772, 0.242, 12.644], [9.475, 5.853, 16.003], [4.17, 5.971, 19.499], [9.642, 9.531, 21.642], [6.978, 0.774, 22.742], [5.386, 2.54, 15.732], [5.836, 6.027, 23.162], [4.396, 6.03, 21.633], [8.173, 2.895, 14.728], [0.258, 4.278, 21.354], [8.769, 3.678, 17.285], [1.675, 9.538, 19.089], [1.734, 4.281, 22.74], [4.392, 9.531, 21.64], [5.831, 9.527, 23.168], [2.979, 0.788, 21.158], [7.174, 9.278, 18.653], [3.166, 9.819, 15.437], [10.305, 9.5, 13.848], [0.402, 7.781, 13.068], [9.822, 2.088, 13.726], [1.846, 8.02, 17.103], [6.657, 2.736, 10.304], [6.392, 1.04, 14.557], [4.435, 4.191, 15.348], [2.122, 4.053, 11.705], [5.64, 10.114, 15.752], [1.866, 6.936, 13.964], [0.864, 9.773, 15.441], [9.428, 0.702, 17.43], [1.588, 5.629, 15.406], [0.943, 4.367, 17.69], [4.566, 7.787, 17.589], [5.448, 9.747, 17.887], [0.609, 4.242, 13.311], [6.587, 1.25, 18.181]]}, "run_times": ["melt and quench of 2 cells with the learned potential PET-MAD, 64 runs (164 atoms): 2,116 to 5,305 s each on 4 vCPUs (AMD EPYC, Intel Xeon).", "r²SCAN relaxation, 128 runs (164 atoms): 418 to 20,547 s each on 16 vCPUs (AMD EPYC, Intel Xeon).", "HSE06 single point, 4 runs (164 atoms): 503 to 865 s each on 16 vCPUs (AMD EPYC, Intel Xeon)."]}